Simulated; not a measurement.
{"formula": "Ti3O3N2", "space_group": "Cmcm", "property": "self-trapping of a carrier as a small polaron", "of": {"carrier": "hole"}, "method": {"name": "r²SCAN supercell at one k-point, searched from several distortions in PBEsol, with the carrier's self-interaction avoided by taking its energy from an orbital of the distorted, neutral cell and its forces from a run with a twentieth of it, and corrected for the cell's size", "program": "VASP 6.6.1, with our DFT code for the permittivities, and pydefect 0.10.1 for the correction", "known_error": "In 34 cases in oxides and halides, of which only three were free holes, it agreed with measurement on whether a carrier traps itself."}, "notes": ["Only a few of the crystal's bonds and sites were distorted, so a trap elsewhere isn't ruled out.", "The remaining notes are on the crystal's structure and ground state.", "The gap in r²SCAN is typically 20 to 30% too narrow, by our tests."], "caution": "Some of these results are doubtful; see the notes after them.", "values": {"trapping_energy_eV": 0.0}, "structure": {"cell": {"a": 3.814, "b": 9.749, "c": 9.833}, "sites": [["Ti", "4c", 0, 0.1992, 0.25], ["Ti", "8f", 0, 0.1433, 0.5528], ["O", "4c", 0, 0.7511, 0.25], ["O", "8f", 0, 0.0449, 0.118], ["N", "8f", 0, 0.3071, 0.0772]], "relaxed_in": "r²SCAN", "starting_structure": "a calculated one from the Materials Project"}, "ground_state": {"method": "r²SCAN", "program": "our DFT code", "energy_above_hull_meV_per_atom": 14, "magnetic_order": "none"}, "notes_on_the_results": {"notes": ["The supercell has 80 atoms, and its images lie 9.7 Å apart. In that cell, at one mean-value k-point, away from Γ, VASP relaxed six starting distortions with PBEsol, in which none bound the hole, and then the likeliest of them with r²SCAN. In r²SCAN, at that k-point, the undistorted cell's highest filled orbital is 57% on N, 23% on O and 20% on Ti, counting only what lies within spheres about the atoms.", "No self-trapped hole was found. Held on a single N (one with 4 Ti neighbours), it costs 0.15 eV more than a free hole at the valence-band top, and is on the verge of spreading out. So the trapping energy is given as 0. A large polaron, wider than the cell, isn't ruled out.", "A starting distortion around a single atom was calculated for N, O and Ti. A lower state may have been missed, since the starting structures covered one of the two sites of Ti.", "Another form of this crystal is 4 meV per atom lower, so this one may be unstable to a distortion that this supercell can't hold."]}, "run_times": {"this_property": ["Our DFT code, r²SCAN single point (16 atoms, 48 k-points): 15 s on 4 vCPUs (Intel Xeon).", "Our DFT code, r²SCAN DFPT Γ-point phonons, permittivity and Born charges with their ground state (16 atoms, 80 k-points, further k-points of its own for the field's response): 36 s on 16 vCPUs (AMD EPYC).", "pydefect, finite-size charge corrections, 3 runs: 2 to 4 s each on 4 vCPUs (AMD EPYC), summing to 9 s."]}}